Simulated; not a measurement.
{"formula": "LaRhAl2", "space_group": "Cmcm", "property": "plasma frequency and Fermi velocity", "method": {"name": "r²SCAN", "program": "The DFT code and BoltzTraP2 26.3.1", "known_error": "In our tests on 28 metals, its plasma frequencies missed the measured ones by 13% in the median and were mostly too high, most of all in the magnets Fe and FeSn, at 1.7 and 2.6 times the measured."}, "notes": ["BoltzTraP2 interpolated the bands from 1475 irreducible k-points. The sums over the Fermi surface are at 300 K, without spin–orbit coupling. The plasma frequency is Drude's, unscreened. All electrons are taken to have one mean free path λ, which isn't calculated. Correlations that make electrons heavier are left out."], "structure": {"cell": {"a": 4.276, "b": 10.609, "c": 7.291}, "sites": [["La", "4c", 0, 0.0529, 0.25], ["Rh", "4c", 0, 0.7894, 0.25], ["Al", "8f", 0, 0.3282, 0.0576]], "relaxed_in": "r²SCAN", "starting_structure": "a calculated one from the Alexandria database"}, "values": {"plasma_frequency_eV": 3.78, "rms_fermi_velocity_1e5_m_per_s": 4.75, "resistivity_times_mean_free_path_1e-16_ohm_m2": 17.5, "lowest_plasma_frequency_eV": 3.55, "highest_plasma_frequency_eV": 3.9, "resistivity_times_mean_free_path_along_best_axis_1e-16_ohm_m2": 17.0, "resistivity_times_mean_free_path_along_worst_axis_1e-16_ohm_m2": 18.4}, "ground_state": {"method": "r²SCAN", "program": "dft", "energy_above_hull_meV_per_atom": 0, "magnetic_order": "none"}, "notes_on_the_results": {"notes": ["The plasma frequency is 3.90 eV along a, 3.89 along c and 3.55 along b, with a root mean square of 3.78. On their own k-mesh, these sums have 0.50 states per eV and atom at the Fermi level.", "The resistivity times λ is 17.0 × 10⁻¹⁶ Ω m² along a, 17.3 along c and 18.4 along b, with a harmonic mean of 17.5."]}, "run_times": {"this_property": ["r²SCAN single point with band energies (8 atoms, 300 k-points, bands at 102 k-points): 16 s on 4 vCPUs (AMD EPYC).", "r²SCAN single point with band energies, 6 runs (8 atoms, 300 k-points): from 11 s (bands at 228 k-points) to 21 s (bands at 1,475 k-points) on 16 vCPUs (AMD EPYC), summing to 81 s.", "BoltzTraP2, band interpolation and Boltzmann transport, 4 runs (8 atoms, 5 bands): from 3 s (102 irreducible k-points) to 13 s (1,475 irreducible k-points) on 4 vCPUs (Intel Xeon), summing to 26 s.", "Together these used 24 vCPU-minutes."]}}